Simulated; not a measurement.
{"formula": "C16H20CaO12P2", "space_group": "P-1", "property": "refractive index and optical absorption", "method": {"name": "r²SCAN+rVV10 by independent particles, moved to HSE06's gap, without excitons, local fields, phonons or spin–orbit coupling", "program": "dft", "known_error": "In our tests on 54 crystals with direct gaps over 1.2 eV, it missed the refractive index measured below the gap by 3% on average, while Abbe numbers were about a quarter too high, and absorption near the edge was often only half the measured."}, "notes": ["Local fields would lower the index and the absorption most for light polarised perpendicular to its chains.", "Coordinates of k are in the reciprocal axes of the conventional cell.", "The remaining notes are on the crystal's structure and ground state.", "The gap in r²SCAN+rVV10 is typically 20 to 30% too narrow, by our tests."], "values": {"refractive_index_at_long_wavelengths": 1.7, "electronic_permittivity": 2.9, "refractive_index_at_589_nm": 1.74, "refractive_index_at_589_nm_by_polarisation": {"at 51° from a": 1.53, "at 29° from b": 1.81, "at 41° from a": 1.86}, "birefringence_at_long_wavelengths": 0.286, "birefringence_at_589_nm": 0.328, "abbe_number": 25, "onset_of_direct_absorption_at_1_per_μm_eV": 4.28, "onset_above_band_gap_eV": 0.03, "onset_of_direct_absorption_at_10_per_μm_eV": 4.62, "direct_absorption_at_589_nm_per_μm": 0, "efficiency_of_an_ideal_solar_cell_0.5_μm_thick_by_direct_absorption_percent": 0.0}, "structure": {"cell": {"a": 5.152, "b": 5.74, "c": 16.487, "alpha": 92.56, "beta": 92.31, "gamma": 93.52}, "sites": [["Ca", "1a", 0, 0, 0], ["H", "2i", -0.0399, 0.4024, 0.8047], ["H", "2i", -0.0272, 0.8202, 0.7617], ["H", "2i", 0.0684, 0.3294, 0.5222], ["H", "2i", 0.1002, 0.0762, 0.6509], ["H", "2i", 0.2331, 0.2357, 0.7906], ["H", "2i", 0.3395, 0.8112, 0.1148], ["H", "2i", 0.3009, 0.4465, 0.0546], ["H", "2i", 0.4698, 0.0609, 0.1069], ["H", "2i", 0.4477, 0.6481, 0.3074], ["H", "2i", 0.4585, 0.975, 0.5635], ["C", "2i", 0.13, 0.7755, 0.723], ["C", "2i", 0.1719, 0.4132, 0.8012], ["C", "2i", 0.2026, 0.9199, 0.6613], ["C", "2i", 0.2662, 0.4153, 0.4307], ["C", "2i", 0.2554, 0.5699, 0.7353], ["C", "2i", 0.4022, 0.8622, 0.6114], ["C", "2i", 0.4544, 0.5121, 0.6853], ["C", "2i", 0.4726, 0.3432, 0.3769], ["P", "2i", 0.2981, 0.5153, 0.9004], ["O", "2i", 0.1552, 0.5976, 0.4218], ["O", "2i", 0.2031, 0.3469, 0.963], ["O", "2i", 0.2147, 0.2719, 0.4886], ["O", "2i", 0.2471, 0.7678, 0.9189], ["O", "2i", 0.3009, 0.9746, 0.1112], ["O", "2i", 0.3946, 0.5039, 0.1071]], "relaxed_in": "r²SCAN+rVV10", "starting_structure": "a measured one from the Crystallography Open Database"}, "ground_state": {"method": "r²SCAN+rVV10", "program": "dft", "energy_above_hull_meV_per_atom": 120, "magnetic_order": "none"}, "notes_on_the_results": {"notes": ["Every transition is moved up by 0.77 eV, which makes the least direct gap 4.25 eV, as in HSE06. That is also its band gap.", "The transition across r²SCAN+rVV10's least direct gap, at the zone-boundary point k = (−0.5, 0.5, 0.5), is forbidden or nearly so: its Kane energy 2|p|²/m is under 0.01 eV. The first transition at that point whose mean Kane energy is 1 eV or more lies 0.20 eV higher.", "Some polarisation reaches 1 per μm at 4.25 eV, and at 5.95 eV all of them do, a spread of 1.70 eV. The first polarisation lies at 23° from b and the last at 45° from a, 85° apart.", "Up to 11 eV, the mean ε₂, smoothed, has peaks of 2.7 at 4.9 eV, 3.1 at 6.2 eV and 0.92 at 7.4 eV.", "The onsets share the error of HSE06's gap. In our tests on crystals other than halides to which it gave 4 to 6 eV, HSE06 missed 14 measured band gaps by 0.4 eV on average, nearly always too narrow, and 28 edges of absorption by as much, either way."]}, "run_times": {"this_property": ["HSE06 single point with band energies (51 atoms, 12 k-points, bands at 7 k-points): 42 s on 16 vCPUs (AMD EPYC).", "r²SCAN+rVV10 single point with independent-particle optics, 2 runs (51 atoms, 40 k-points): 28 s (1 k-point for the optics, 76 empty bands) and 5.2 min (125 empty bands) on 16 vCPUs (AMD EPYC).", "Together these used 1.7 vCPU-hours."]}}